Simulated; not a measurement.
{"formula": "AlCr2VO6", "space_group": "R3", "property": "electronic permittivity and Born charges", "method": {"name": "HSE06 perturbation theory, with the ions held, on the structure from r²SCAN+U (U = 1 eV on Cr and 1 eV on V), in its magnetic order", "program": "dft", "known_error": "In our tests of HSE06 on 15 magnetic insulators, beside four in which it gave no value or didn't finish, the electronic permittivity was typically 6% from the measured one, and no crystal's mean error was much over 10%, except in two compounds of Eu, whose values were 20 and 51% too high."}, "notes": ["The indices and the reflectance, at normal incidence, hold well below the gap and above the vibrations, and the polarisability is by Clausius and Mossotti's relation. A single permittivity is a mean over directions, and the single index and the reflectance follow from the mean electronic permittivity. The principal indices are listed lowest first, and the birefringence is their spread.", "Tensors have x along a and y in the plane of a and b, and a Born tensor is that of the atom at its site's listed position, with a row for each direction of the field. An element's sites are numbered in the structure's order.", "The structure's stability wasn't tested in HSE06.", "The remaining notes are on the crystal's structure and ground state.", "In our tests on oxides, the gap in r²SCAN with a U missed measured ones by 0.5 eV on average, and was about as often too wide as too narrow.", "r²SCAN+U can choose the wrong magnetic order, or give one to a crystal that really has none."], "caution": "The crystal's structure or ground state is in some doubt; see the notes after the results.", "values": {"electronic_permittivity": 4.76, "refractive_index": 2.18, "principal_refractive_indices": [2.171, 2.186, 2.186], "birefringence": 0.014, "reflectance_below_the_gap": 0.138, "electronic_polarisability_Å3_per_formula_unit": 12.6, "electronic_permittivity_tensor": [[4.78, 0, 0], [0, 4.78, 0], [0, 0, 4.71]], "born_charges_e": [{"site": "Al", "mean": 3.26, "tensor": [[3.25, -0.18, 0], [0.18, 3.25, 0], [0, 0, 3.27]]}, {"site": "Cr1", "mean": 3.35, "tensor": [[3.43, 0.1, 0], [-0.1, 3.43, 0], [0, 0, 3.18]]}, {"site": "Cr2", "mean": 3.29, "tensor": [[3.26, -0.15, 0], [0.15, 3.26, 0], [0, 0, 3.36]]}, {"site": "V", "mean": 3.47, "tensor": [[3.47, 0.16, 0], [-0.16, 3.47, 0], [0, 0, 3.48]]}, {"site": "O1", "mean": -2.3, "tensor": [[-2.4, 0.16, -0.58], [0.19, -2.34, -0.56], [-0.57, -0.65, -2.17]]}, {"site": "O2", "mean": -2.15, "tensor": [[-1.79, -0.12, 0.26], [-0.19, -2.41, -0.51], [0.44, -0.6, -2.25]]}]}, "structure": {"cell": {"a": 4.936, "c": 13.55}, "sites": [["Al", "3a", 0, 0, 0], ["Cr", "3a", 0, 0, 0.1987], ["Cr", "3a", 0, 0, 0.6984], ["V", "3a", 0, 0, 0.4999], ["O", "9b", -0.0002, 0.7016, 0.0981], ["O", "9b", 0.0133, 0.3603, 0.2693]], "relaxed_in": "r²SCAN+U (U = 1 eV on Cr and 1 eV on V)", "starting_structure": "a calculated one from the Alexandria database"}, "ground_state": {"method": "r²SCAN+U", "program": "dft", "energy_above_hull_meV_per_atom": 17, "magnetic_order": "ferrimagnetic", "kind_of_order_is_decided_in_this_method": false}, "notes_on_the_results": {"notes": ["The remaining notes are on the crystal's structure and ground state.", "The magnetic order is undecided, since the lowest states are too close to rank with confidence.", "The gap depends on the order: in r²SCAN+U and on the same k-points, another state, with opposed spins and no net moment, has a gap that is 0.08 eV narrower."]}, "run_times": {"this_property": ["HSE06 single point (10 atoms, 4×4×4 k-mesh, spin-polarised): 32 s on 16 vCPUs (Intel Xeon).", "HSE06 DFPT permittivity and Born charges with their ground state (10 atoms, 4×4×4 k-mesh, further k-points of its own for the field's response, spin-polarised): 2.7 min on 16 vCPUs (Intel Xeon).", "Together these used 52 vCPU-minutes."]}}